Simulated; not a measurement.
{"formula": "NbTe2", "space_group": "C2/m", "property": "one free layer's structure and bands, and the energy to peel it off the crystal", "method": {"name": "r²SCAN+rVV10", "program": "dft", "known_error": "In our tests its exfoliation energies lay within the wide scatter of measurements for three crystals and 35% under the one measurement for a fourth, and of gapless layers only graphene has been compared, whose work function it put 0.3 eV too low."}, "notes": ["The layer's values leave out spin–orbit coupling.", "The shortest contact between the crystal's layers is Te–Te.", "The layer was relaxed with about 14 Å of vacuum between its images, keeping its symmetry, and wasn't tested for distortions or unstable vibrations. Its cell is converged to about 0.3% by its stress, with any steps made between relaxations in fixed cells.", "The space group and the ground state are the bulk crystal's, as are the sizes of the errors in the later notes, though their warnings about the method hold for the layer too."], "structure": {"free_layer": {"layer_group_in_its_standard_setting": "c2/m11", "cell": {"a": 3.614, "b": 9.853, "gamma": 100.57}, "columns": ["element", "x", "y", "height_Å"], "atoms": [["Nb", 0.3586, 0.7173, -0.078], ["Nb", 0.0, 0.0, 0.0], ["Nb", 0.6414, 0.2827, 0.078], ["Te", 0.894, 0.788, -2.038], ["Te", 0.5522, 0.1043, -1.959], ["Te", 0.2244, 0.4488, -1.4], ["Te", 0.7756, 0.5512, 1.4], ["Te", 0.4478, 0.8957, 1.959], ["Te", 0.106, 0.212, 2.038]], "relaxed_in": "r²SCAN+rVV10"}, "bulk_crystal": {"cell": {"a": 14.747, "b": 3.677, "c": 9.447, "beta": 110.58}, "sites": [["Nb", "2a", 0, 0, 0], ["Nb", "4i", 0.362, 0, 0.7107], ["Te", "4i", 0.0041, 0, 0.3067], ["Te", "4i", 0.2956, 0, 0.381], ["Te", "4i", 0.3516, 0, 0.9874]], "relaxed_in": "r²SCAN+rVV10", "starting_structure": "a measured one from the Crystallography Open Database"}}, "values": {"exfoliation_energy_meV_per_Å2": 28.5, "exfoliation_energy_meV_per_atom": 113, "layer_band_gap_eV": 0.0, "layer_states_at_fermi_level_per_eV_per_atom": 0.53, "layer_work_function_eV": 4.98, "layer_magnetic_order": "none", "layer_thickness_between_outermost_nuclei_Å": 4.08, "layer_strain_when_freed_percent": {"least": -1.7, "greatest": -0.4}, "layer_spacing_in_the_crystal_Å": 6.7, "shortest_contact_between_layers_Å": 3.59}, "ground_state": {"method": "r²SCAN+rVV10", "program": "dft", "energy_above_hull_meV_per_atom": 0, "magnetic_order": "none"}, "run_times": {"this_property": ["r²SCAN+rVV10 single point, 15 runs (9 atoms): from 24 s (900 k-points) to 2.3 min (90 k-points, spin-polarised, cell with vacuum) on 16 vCPUs, summing to 15 min.", "r²SCAN+rVV10 relaxation in a fixed cell, 5 runs (9 atoms, 90 k-points, cell with vacuum): from 33 s (3 steps) to 1.9 min (4 steps) on 16 vCPUs (AMD EPYC), summing to 5.1 min.", "r²SCAN+rVV10 single point with band energies (9 atoms, 90 k-points, bands at 96 k-points, cell with vacuum): 53 s on 16 vCPUs (AMD EPYC).", "Together these used 5.7 vCPU-hours."]}}